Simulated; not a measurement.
{"formula": "Sb2SeSI2", "space_group": "Pm", "property": "Mössbauer parameters", "of": {"nucleus": "121Sb"}, "method": {"name": "r²SCAN+rVV10", "program": "dft", "known_error": "In our tests its isomer shifts missed 16 measured ones by 0.5 mm/s on average, and its quadrupole couplings missed 83 measured ones of various elements, three of them Sb's, by 10% in the median."}, "notes": ["The parameters are for atoms at rest. Velocities are for the γ ray of 37.13 keV. The coupling is eQVzz, for the ground level's tabulated quadrupole moment Q of −543 mb (Stone, IAEA, INDC(NDS)-0833, 2021). A site's number counts its element's sites in the structure's order.", "The isomer shift is against InSb, from the density at the nucleus by a straight line that is fitted to the measured shifts of 16 sites. In our tests that line put InSb itself at +0.47 mm/s, and not at zero. How well it ranks similar crystals hasn't been tested.", "Spin–orbit coupling is left out, which can move the gradients at and beside Sb and I. In our tests it moved some heavy elements' by next to nothing, and Bi's in Bi₂Se₃ by over half.", "The remaining notes are on the crystal's structure and ground state.", "The gap in r²SCAN+rVV10 is typically 20 to 30% too narrow, by our tests.", "With spin–orbit coupling a gap in r²SCAN+rVV10 is usually too narrow, so it needn't be nearer the real one than the gap without."], "caution": "The crystal's structure or ground state is in some doubt; see the notes after the results.", "structure": {"cell": {"a": 8.259, "b": 4.126, "c": 5.736, "beta": 91.91}, "sites": [["Sb", "1a", 0, 0, 0], ["Sb", "1b", 0.3947, 0.5, 0.1085], ["Se", "1a", 0.2256, 0, 0.3261], ["S", "1b", 0.1666, 0.5, 0.818], ["I", "1a", 0.5528, 0, 0.7721], ["I", "1b", 0.8363, 0.5, 0.326]], "relaxed_in": "r²SCAN+rVV10", "starting_structure": "a calculated one from the Open Quantum Materials Database"}, "values": {"sites": {"Sb1": {"isomer_shift_mm_per_s": -6.34, "quadrupole_coupling_mm_per_s": 10.75, "Vzz_1e21_V_per_m2": -24.5, "asymmetry": 0.07, "Vzz_axis": "towards a neighbouring Se"}, "Sb2": {"isomer_shift_mm_per_s": -6.25, "quadrupole_coupling_mm_per_s": 7.02, "Vzz_1e21_V_per_m2": -16.0, "asymmetry": 0.19, "Vzz_axis": "at 13° to its shortest bond (to S)"}}, "mean_isomer_shift_mm_per_s": -6.3}, "ground_state": {"method": "r²SCAN+rVV10", "program": "dft", "energy_above_hull_meV_per_atom": 34, "magnetic_order": "none"}, "notes_on_the_results": {"notes": ["By Löwdin's projections, Sb1's valence shell holds 1.90 s and 2.44 p electrons, of which the p orbital along the axis of Vzz holds 0.91 electrons, and the two across it 0.76 each on average; Sb2's valence shell holds 1.90 s and 2.45 p electrons, of which the p orbital along the axis of Vzz holds 0.86 electrons, and the two across it 0.80 each on average. These counts move charge from anions to cations, so they compare only between sites with like neighbours, and to about 0.03 electron. In our tests an imbalance of under 0.2 electron followed the gradient poorly. In a few test crystals an s electron was worth about −19 mm/s of shift, and a p electron +1.", "The remaining notes are on the crystal's structure and ground state.", "The crystal's relaxation moved far from the starting structure."]}, "run_times": {"this_property": ["r²SCAN+rVV10 single point with electric field gradients (6 atoms, 200 k-points): 55 s on 4 vCPUs (Intel Xeon).", "r²SCAN+rVV10 single point (6 atoms, 200 k-points): 50 s on 4 vCPUs (Intel Xeon).", "Together these used 7.0 vCPU-minutes."]}}